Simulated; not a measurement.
{"formula": "Zr3N4", "space_group": "I-43d", "property": "point defect", "of": {"defect": "O on N's site"}, "method": {"name": "HSE06 supercell at one k-point, with the atoms held where r²SCAN left them after a search in PBEsol, and corrected for its size", "program": "VASP 6.6.1, with our DFT code for the band gap and the permittivities, and pydefect 0.10.1 for the correction", "known_error": "Twenty donors' levels were 0.13 eV from measured ones on average, but the eight deeper than 0.1 eV were 0.3 off and the worst 1.2."}, "notes": ["Charges from +1 to −1 were calculated, in a supercell of 56 atoms whose images lie 9.6 Å apart. There, at one mean-value k-point, away from Γ, VASP relaxed eight defect structures with PBEsol, and then, with r²SCAN, the best at each charge that the defect held. A relaxation stops, often at its first step in the second functional, once it is predicted to gain under 4 meV more in the first or 8 meV in the second, and that gain is counted. One that runs out of steps may have up to 50 meV left. The size correction (after Kumagai and Oba) uses a static permittivity of 44.", "Only the nearest neighbours are listed, so longer bonds may be left out.", "A shallow level's depth isn't the hybrid's own, since the model takes its mass and permittivity from the study in r²SCAN.", "The remaining notes are on the crystal's structure and ground state.", "The measured crystal that matches it was made under high pressure, and may be only metastable at normal pressure.", "A real form can lie above another if it is made at high pressure or temperature. DFT can also misrank two forms, as r²SCAN puts rutile above anatase, and hcp Co above bcc."], "caution": "Some of these results are doubtful; see the notes after them.", "structure": {"cell": {"a": 6.776}, "sites": [["Zr", "12a", 0.375, 0, 0.25], ["N", "16c", 0.0647, 0.0647, 0.0647]], "relaxed_in": "r²SCAN", "starting_structure": "a measured one from the Crystallography Open Database"}, "values": {"host_band_gap_eV": 1.56, "stable_charges": [1, 0], "transition_levels": [{"charges": "+1/0", "above_valence_band_eV": 1.56, "below_conduction_band_eV": 0.0, "kind": "shallow donor"}]}, "ground_state": {"method": "r²SCAN", "program": "our DFT code", "energy_above_hull_meV_per_atom": 61, "magnetic_order": "none"}, "notes_on_the_results": {"notes": ["VASP then ran HSE06 on two of the defect's structures and on the perfect cell, with the atoms held. Those are the states that were stable in r²SCAN or might become so, and the hybrid hasn't tested any other charge. The valence-band top is the perfect cell's highest level, moved by r²SCAN's step from its k-point to the true top, and the gap of 1.6 eV is HSE06's by our DFT code.", "As the Fermi level rises through the gap, the defect's charge goes from +1 to 0. (+1/0) is shallow: no deeper state of its electron was found, and a hydrogen-like model with a calculated band mass of 0.43 free-electron masses binds it by under 0.01 eV. No negative state was found to be stable in the gap.", "Counting from the valence-band top, the study from r²SCAN's energies, in the same gap, has (+1/0) shallow, under 0.01 eV from the conduction-band bottom by a hydrogen-like model.", "At a charge of +1, it has 6 Zr at 2.21 to 2.59 Å and 3 N at 2.65 Å, where N had 6 Zr at 2.22 to 2.49 Å and 3 N at 2.66 Å.", "In HSE06 some of the charge is in a band at a charge of 0, so that state is left out.", "At a charge of −1 the extra electrons spread widely from each of the search's usual starting structures that settled in PBEsol, whose conduction band lies too low. So four distorted starting structures were relaxed again at a k-point where that band lies 0.39 eV higher. None gave a settled structure with those electrons localised in the gap. A DX centre isn't ruled out.", "These further numbers aren't settled. A state at a charge of 0 isn't counted, since some of the charge is in a band. If it is counted, then by HSE06's own states, at +1 and 0, (+1/0) lies 0.51 eV inside the conduction band. The energy of so spread an electron depends on the cell. At its one k-point, the perfect crystal's lowest empty level lies 0.81 eV above the conduction-band bottom, and the electron gains up to 0.21 eV by exchange with itself.", "The remaining notes are on the crystal's structure and ground state.", "The crystal lies 61 meV per atom above another structure of this formula, one from the Materials Project in space group Pnma.", "At its size, the gap in r²SCAN is typically 20 to 40% too narrow, by our tests, and can be under half the real one."]}, "run_times": {"this_property": ["Our DFT code, r²SCAN single point (14 atoms, 4×4×4 k-mesh): 8 s on 4 vCPUs (AMD EPYC).", "Our DFT code, HSE06 single point with band energies (14 atoms, 5×5×5 k-mesh, bands at 1 k-point): 42 s on 16 vCPUs (AMD EPYC).", "Our DFT code, r²SCAN single point with band energies (14 atoms, 5×5×5 k-mesh, bands at 4 k-points): 7 s on 4 vCPUs (AMD EPYC).", "Our DFT code, r²SCAN DFPT Γ-point phonons, permittivity and Born charges with their ground state (14 atoms, 6×6×6 k-mesh, further k-points of its own for the field's response): 42 s on 16 vCPUs (AMD EPYC).", "pydefect, finite-size charge corrections, 8 runs: 2 to 3 s each on 4 vCPUs, summing to 17 s.", "Its runs, timed or not, include those on the perfect crystal, and the semilocal search for the defect's structures."]}}